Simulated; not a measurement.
{"formula": "C6H15BrN3NaO3", "space_group": "P31c", "property": "refractive index and optical absorption", "method": {"name": "r²SCAN+rVV10 by independent particles, moved to HSE06's gap, without excitons, local fields, phonons or spin–orbit coupling", "program": "dft", "known_error": "In our tests on 54 crystals with direct gaps over 1.2 eV, it missed the refractive index measured below the gap by 3% on average, while Abbe numbers were about a quarter too high, and absorption near the edge was often only half the measured."}, "notes": ["The remaining notes are on the crystal's structure and ground state.", "The gap in r²SCAN+rVV10 is typically 20 to 30% too narrow, by our tests."], "values": {"refractive_index_at_long_wavelengths": 1.64, "electronic_permittivity": 2.7, "refractive_index_at_589_nm": 1.66, "birefringence_at_long_wavelengths": 0.002, "birefringence_at_589_nm": 0.002, "abbe_number": 59, "onset_of_direct_absorption_at_1_per_μm_eV": 6.03, "onset_above_band_gap_eV": 0.2, "onset_of_direct_absorption_at_10_per_μm_eV": 7.02, "direct_absorption_at_589_nm_per_μm": 0, "efficiency_of_an_ideal_solar_cell_0.5_μm_thick_by_direct_absorption_percent": 0.0}, "structure": {"cell": {"a": 7.984, "c": 8.732}, "sites": [["Na", "2b", "1/3", "2/3", -0.0035], ["C", "6c", 0.1402, 0.4986, 0.4018], ["C", "6c", 0.1619, 0.6909, 0.3509], ["O", "6c", 0.1317, 0.6867, 0.1893], ["N", "6c", 0.0505, 0.3904, 0.8583], ["H", "6c", 0.0565, 0.2695, 0.886], ["H", "6c", 0.0601, 0.4, 0.7422], ["H", "6c", 0.0493, 0.708, 0.4087], ["H", "6c", 0.0913, 0.781, 0.166], ["H", "6c", 0.1461, 0.5043, 0.5274], ["Br", "2a", 0, 0, 0.1014]], "relaxed_in": "r²SCAN+rVV10", "starting_structure": "a measured one from the Crystallography Open Database"}, "ground_state": {"method": "r²SCAN+rVV10", "program": "dft", "energy_above_hull_meV_per_atom": 130, "magnetic_order": "none"}, "notes_on_the_results": {"notes": ["Every transition is moved up by 1.10 eV, which makes the least direct gap 5.93 eV, as in HSE06. The band gap in HSE06 is 5.84 eV, and without phonons nothing is absorbed between the two.", "The transition across r²SCAN+rVV10's least direct gap, at Γ, is weak: its Kane energy 2|p|²/m is 0.77 eV, as a mean over polarisations (1.2 across c and 0.00 along c). That is summed over the 2 transitions within about 0.03 eV of the lowest. The first transition at that point whose mean Kane energy is 1 eV or more lies 0.93 eV higher.", "Some polarisation reaches 1 per μm at 5.98 eV, and at 6.16 eV all of them do, a spread of 0.18 eV. By axis, it is first reached at 5.98 eV across c and 6.16 eV along c.", "Up to 13 eV, the mean ε₂, smoothed, has peaks of 2.6 at 9.2 eV, 2.5 at 10.2 eV and 3.1 at 12.3 eV.", "The onsets share the error of HSE06's gap. In our tests on crystals other than halides to which it gave 4 to 6 eV, HSE06 missed 14 measured band gaps by 0.4 eV on average, nearly always too narrow, and 28 edges of absorption by as much, either way."]}, "run_times": {"this_property": ["HSE06 single point with band energies (58 atoms, 12 k-points, bands at 3 k-points): 36 s on 16 vCPUs (AMD EPYC).", "r²SCAN+rVV10 single point with independent-particle optics, 2 runs (58 atoms, 4×4×4 k-mesh): 21 s (1 k-point for the optics, 89 empty bands) and 6.8 min (127 empty bands) on 16 vCPUs (AMD EPYC).", "Together these used 2.1 vCPU-hours."]}}